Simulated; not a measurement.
{"fragment": "cyclo[C(CH3)(SiH2)CHCHCHCH]", "formula": "SiC6H9", "face": "PtSi(011)", "about": "Part of a network of reactions for the thermal atomic layer deposition of PtSi on itself. The slab was cut from the crystal at rev-vdW-DF2's lattice (a = 5.657, b = 3.626, c = 5.967 Å), and is 8.2 Å thick, with its lowest 50% of atoms held and Si outermost. In rev-vdW-DF2 it had the lowest surface energy of 37 endings of 9 low-index faces that aren't polar, each in its smallest cell, at chemical potentials midway between those of the film's equilibria with its two neighbouring solids. In rev-vdW-DF2's tests of this slab with Cl, CO and an adatom, a finer k-mesh than the energies' moved an energy of adsorption by up to 0.02 eV (1.4%), and more held layers by 0.11 eV (9.7%), where the percentages are of those energies' mean size.", "method": "Plane-wave PAW DFT. rev-vdW-DF2 made the structures and vibrations, from starts that learned potentials proposed, and r²SCAN+rVV10, optB88-vdW and RPBE are single points on those structures. optB88-vdW is close kin to rev-vdW-DF2, so their agreement shows little, and RPBE has no dispersion, so it binds large fragments too weakly. A star marks what is adsorbed. Each fragment is alone in its cell on a clean face, where a film that grows is crowded and rough. Energies are electronic, with no zero-point energy unless they say so. The slab is Pt48Si48, with its lowest 48 atoms held, in a cell of 1.58 nm² by 25 Å, with a dipole correction. Its k-mesh is 2×2 shifted for structures and 2×2 shifted for energies, which are extrapolated from a Gaussian smearing of 0.2 eV. Each energy had a search for lower electronic states. rev-vdW-DF2's also tested for a magnet, and the other methods have spin only where it found one. Free molecules and solids were relaxed in rev-vdW-DF2 too, in cells and meshes of their own, and each method has one cutoff for them and the slab. Atoms count as bonded within 1.22 times the sum of their covalent radii plus 0.1 Å, and hollows of different stacking aren't told apart. Wavenumbers are with the slab held still, so by the reduced mass the stretch of a bond to one of its atoms is too low, by up to about half where that atom is much the lighter.", "search": "The learned potential PET-MAD relaxed 112 starts, which were made by docking it at random sites. It then tried 96 changes to the lowest. Another learned potential relaxed 144 more starts. DFT relaxed 3 of the proposed structures.", "known_errors": ["Against 9 binding energies of H, O and small molecules on Ru, Rh and Ir, derived from measurements, the mean absolute error was 0.33 eV (29% of the mean size) in rev-vdW-DF2, 0.49 (43%) in r²SCAN+rVV10, 0.33 (29%) in optB88-vdW and 0.29 (25%) in RPBE. In rev-vdW-DF2, all of them were too strong. RPBE's error is mostly that of NH₃ and two alkanes, which it binds too weakly or not at all. In rev-vdW-DF2, 7 differences between them of over 0.2 eV (0.61 on average) were 25% off, and 100% had the right sign. So rev-vdW-DF2 missed our pass mark (0.2 eV and 25%, with differences under 50% off and 85% right in sign). Trends between faces are barely tested. No measured case had a halogen, a precursor or a large ligand, or was on Mo or a compound.", "A random 75 early fragments were searched again, about three times as hard and from another seed. In rev-vdW-DF2 that found a state over 0.1 eV lower (3% of a mean formation energy) in 6 of them, by at most 0.8 eV. The larger ones among them had had about 50 to 65 starts on PET-MAD, where later ones have 112."], "first_starts_that_became_something_else_on_PET-MAD": {"[CH3][C]12[CH][CH][CH][CH]1[SiH2]2*": 9, "cyclo[C(CH3)(SiH)CHCHCHCH]* + H*": 6, "cyclo[C(CH3)CH(SiH2)CHCHCH]*": 3, "[CH3][C]12[CH][CH][CH]3[CH]1[SiH2]32*": 2, "others": 1}, "formation_energy_eV": {"reaction": "6 CH4(g) + SiH4(g) → cyclo[C(CH3)(SiH2)CHCHCHCH]* + 9.5 H2(g)", "rev-vdW-DF2": 4.23, "r²SCAN+rVV10": 4.75, "optB88-vdW": 4.25, "RPBE": 6.52, "range": "2.29 eV, 46% of their mean size (0.52 eV without RPBE)", "signs": "agree"}, "in_rev-vdW-DF2": {"bonded": "Si to 1 Pt; C to 1 Si (×2)", "bonds_to_the_slab_Å": {"Si6–Pt(s)": [2.42], "C9–Si(s)": [1.96], "C15–Si(s)": [1.98]}, "own_bonds_Å": {"C1–C5": 1.54, "C5–Si6": 1.9, "Si6–H7": 1.5, "Si6–H8": 1.5, "C5–C9": 1.57, "C9–C11": 1.5, "C11–C13": 1.35, "C5–C15": 1.57, "C13–C15": 1.5}, "bader_charge_e": -0.7, "bader_charges_e": {"C1": 0.02, "C5": -0.59, "Si6": 2.29, "C9": -0.58, "C11": -0.04, "C13": -0.05, "C15": -0.57}, "work_function_eV": {"clean": 5.07, "with_it": 4.65}, "d_band_centre_of_the_bonded_atoms_when_clean_eV": -3.52, "largest_move_of_a_slab_atom_Å": 0.15, "poses_and_their_eV_above_it_on_the_structures_mesh": [["Si to 1 Pt; C to 1 Si (×2)", 0.0], ["Si to 1 Pt; C to 1 Si (×2)", 0.03]], "structure_Å": "C1 0.00 0.00 3.85; H2 -0.82 -0.68 4.14; H3 0.91 -0.31 4.39; H4 -0.27 1.01 4.20; C5 0.22 -0.02 2.33; Si6 -1.33 0.62 1.43; H7 -1.50 2.04 1.87; H8 -2.55 -0.13 1.84; C9 0.69 -1.45 1.89; H10 0.23 -2.25 2.50; C11 2.18 -1.35 2.01; H12 2.84 -2.22 2.02; C13 2.60 -0.07 2.06; H14 3.64 0.25 2.09; C15 1.44 0.89 1.96; H16 1.52 1.78 2.60; Pt(s) -0.63 0.34 -0.87; Si(s) 0.26 -1.77 0.00; Si(s) 1.43 1.44 0.06"}, "run_times": ["a search for a fragment's poses with the learned potential PET-MAD (112 atoms): 999 s on 16 vCPUs (Intel Xeon).", "relaxations with a learned potential, and not DFT (112 atoms): 26 s on one shared H100.", "rev-vdW-DF2 relaxation of a slab, 4 runs (96 to 112 atoms): 43 to 245 s each on 16 vCPUs (AMD EPYC, Intel Xeon).", "rev-vdW-DF2 single point on a slab, with a search for lower electronic states, 3 runs (96 to 112 atoms): 25 to 403 s each on 16 vCPUs (AMD EPYC, Intel Xeon).", "r²SCAN+rVV10 single point on a slab, with a search for lower electronic states, 2 runs (96 to 112 atoms): 137 to 199 s each on 16 vCPUs (AMD EPYC, Intel Xeon).", "optB88-vdW single point on a slab, with a search for lower electronic states, 2 runs (96 to 112 atoms): 42 to 84 s each on 16 vCPUs (AMD EPYC, Intel Xeon).", "RPBE single point on a slab, with a search for lower electronic states, 2 runs (96 to 112 atoms): 25 to 45 s each on 16 vCPUs (AMD EPYC, Intel Xeon).", "rev-vdW-DF2 force constants of an adsorbate by finite differences in the DFT code, 3 runs (112 atoms): 613 to 1,873 s each on 16 vCPUs (AMD EPYC, Intel Xeon)."]}